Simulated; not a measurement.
{"formula": "TiNi2Cu2", "space_group": "Immm", "property": "relaxed structure and formation energy", "method": {"name": "r²SCAN", "program": "dft", "known_error": "On alloys and other crystals with few anions or none in our tests, it missed measured formation enthalpies by 0.05 eV per atom and volumes by 1.5% on average. Its competing phases and elements may have used any of our builds. Put on one zero, their energies agreed within 0.13 meV per atom in nine of ten, but about one magnetic run in fifty ended in another state."}, "notes": ["The hull is built from a list of measured and predicted phases of these elements, in the same method. Most of those were relaxed by a learned potential and then loosely by DFT, which in a few left the potential's cell as it was.", "In our tests the cohesive energies of 22 transition metals missed by 0.4 eV per atom on average, and a compound carries its elements' errors in proportion.", "The states at the Fermi level are averaged over about 0.1 eV.", "The formation energy is relative to ω-Ti (lower in r²SCAN than its usual form), ferromagnetic fcc Ni and fcc Cu.", "Our list of phases has no other structure of this formula, so none was compared."], "structure": {"cell": {"a": 2.91, "b": 3.082, "c": 13.297}, "sites": [["Ti", "2a", 0, 0, 0], ["Ni", "4i", 0, 0, 0.3995], ["Cu", "4i", 0, 0, 0.2035]], "relaxed_in": "r²SCAN", "before_relaxation": {"source": "a calculated one from the Alexandria database", "space_group": "Immm", "cell": {"a": 2.872, "b": 3.196, "c": 13.419}, "sites": [["Ti", "2a", 0, 0, 0], ["Ni", "4i", 0, 0, 0.4003], ["Cu", "4i", 0, 0, 0.203]]}}, "values": {"formation_energy_eV_per_atom": -0.197, "energy_above_hull_meV_per_atom": 82, "cohesive_energy_eV_per_atom": 4.55, "band_gap_eV": 0.0, "states_at_fermi_level_per_eV_per_atom": 0.58, "unenhanced_sommerfeld_coefficient_mJ_per_K2_per_mol_of_atoms": 1.36, "density_g_per_cm3": 8.14, "volume_Å3_per_atom": 11.93, "magnetic_order": "none", "dimensions_of_bonding": 3, "is_polar": false, "nearest_neighbours_Å": {"Cu–Cu": 2.45, "Ti–Ni": 2.51}, "neighbours": {"Ti": "8 Ni at 2.51 Å, 2 Cu at 2.71 Å and 4 Ti (2 at 2.91 and 2 at 3.08 Å)", "Ni": "4 Ti at 2.51 Å, 5 Cu (4 at 2.52 and 1 at 2.61 Å) and 3 Ni (1 at 2.67 and 2 at 2.91 Å)", "Cu": "6 Cu (4 at 2.45 and 2 at 2.91 Å), 5 Ni (4 at 2.52 and 1 at 2.61 Å) and 1 Ti at 2.71 Å"}, "lowest_mixture_of_other_formulas": [{"formula": "TiNi3", "space_group": "P6_3/mmc", "share_of_atoms": 0.4, "formation_energy_eV_per_atom": -0.465, "structure_is_from": "the Materials Project"}, {"formula": "TiNiCu", "space_group": "I4mm", "share_of_atoms": 0.3, "formation_energy_eV_per_atom": -0.309, "structure_is_from": "the Materials Project"}, {"formula": "Cu", "share_of_atoms": 0.3}], "energy_above_that_mixture_meV_per_atom": 82}, "notes_on_the_results": {"notes": ["DFT reaches this structure both by itself and after a learned potential has taken the relaxation's first steps. No distortion of lower symmetry was looked for, except any that an order of spins or orbitals brings, so the crystal may be unstable against one.", "No lower state came from starting with parallel or opposed spins."]}, "run_times": {"relaxation_and_ground_state": ["The learned potential PET-OMat, first guess at the structure, which DFT may not use (5 atoms): 10 s on 4 vCPUs (AMD EPYC).", "r²SCAN single point, 10 runs: from 7 s (5 atoms, 576 k-points, light settings) to 22 s (10 atoms, 280 k-points, spin-polarised, light settings) on 4 vCPUs (AMD EPYC), summing to 2.1 min.", "r²SCAN single point, 3 runs (10 atoms, 288 k-points, spin-polarised, light settings): 8 to 16 s each on 16 vCPUs (AMD EPYC), summing to 35 s.", "r²SCAN relaxation, 2 runs (5 atoms): 10 s (240 k-points, 5 steps) and 16 s (640 k-points, 7 steps) on 4 vCPUs (AMD EPYC).", "r²SCAN relaxation (5 atoms, 1,600 k-points, 12 steps): 16 s on 16 vCPUs (AMD EPYC).", "r²SCAN single point with band energies (5 atoms, 720 k-points, bands at 571 k-points): 22 s on 4 vCPUs (AMD EPYC).", "Together these used 26 vCPU-minutes."]}}